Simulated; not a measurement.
{"formula": "ZrO2", "space_group": "P2_1/c", "property": "point defect", "of": {"defect": "Sm on Zr's site"}, "method": {"name": "HSE06 supercell at one k-point, with the atoms relaxed from where r²SCAN left them after a search in PBEsol, and corrected for its size, with r²SCAN's changes of energy in a larger supercell of 144 atoms, with the 4f electrons of Sm held in the core, as many as Sm³⁺ has", "program": "VASP 6.6.1, with our DFT code for the band gap and the permittivities, and pydefect 0.10.1 for the correction", "known_error": "This sort of defect wasn't checked systematically, but donors' levels deeper than 0.1 eV were 0.3 eV from measured ones on average, and anion vacancies' 0.5 eV; any level at which the 4f shell of Sm gains or loses an electron is missing, and so is any charge that needs one; those tests had no larger supercell and no relaxation in the hybrid."}, "notes": ["Charges from +1 to −1 were calculated, in a supercell of 72 atoms whose images lie 9.6 Å apart. There, at one mean-value k-point, away from Γ, VASP relaxed 27 defect structures with PBEsol, and then, with r²SCAN, the best at each charge that the defect held. A relaxation stops, often at its first step in the second functional, once it is predicted to gain under 4 meV more in the first or 8 meV in the second, and that gain is counted. One that runs out of steps may have up to 50 meV left. The size correction (after Kumagai and Oba) uses a static permittivity of 17 to 23 by axis.", "The 4f electrons of Sm are held in the core, so any band edge, level or trapping that they would bring is left out.", "This Sm has no valence electron left to give once the defect's charge is −1, so at +1 the further holes are on the host's atoms, some of which may have formed a new bond. Only the nearest neighbours are listed, so longer bonds may be left out.", "The remaining notes are on the crystal's structure and ground state.", "The gap in r²SCAN is typically 20 to 30% too narrow, by our tests."], "caution": "Some of these results are doubtful; see the notes after them.", "values": {"host_band_gap_eV": 5.26, "stable_charges": null, "transition_levels": [{"charges": "+1/-1", "above_valence_band_eV": null, "below_conduction_band_eV": null}]}, "structure": {"cell": {"a": 5.154, "b": 5.225, "c": 5.332, "beta": 99.41}, "sites": [["Zr", "4e", 0.2239, 0.0422, 0.2903], ["O", "4e", 0.0503, 0.7427, 0.5222], ["O", "4e", 0.4313, 0.1674, 0.6551]], "relaxed_in": "r²SCAN", "starting_structure": "a measured one from the Crystallography Open Database"}, "ground_state": {"method": "r²SCAN", "program": "our DFT code", "energy_above_hull_meV_per_atom": 0, "magnetic_order": "none"}, "notes_on_the_results": {"notes": ["VASP then relaxed the perfect cell and three of the defect's structures in HSE06, on the same lattice. The perfect cell's atoms moved by up to 0.01 Å, which gained 0.03 eV, and the defect's structures were given the same moves beforehand. The valence-band top is the perfect cell's highest level, moved by r²SCAN's step from its k-point to the true top. The gap of 5.26 eV is HSE06's by our DFT code on r²SCAN's structure, plus the 0.05 eV by which relaxing widened it at the cell's k-point.", "The study in r²SCAN has these doubts. At a charge of +1, but for the move of the valence-band top to HSE06's, holes are bound hardly more deeply than in the perfect crystal, if at all, and may lie on the host. So that charge isn't counted. Whether a charge more positive than −1 is stable isn't known, since that turns on an energy that this method can't give. The hybrid started only from its structures, so a level beside a charge of +1 isn't settled here either.", "With r²SCAN, VASP also relaxed the states that are stable or nearly so in a larger supercell, of 144 atoms whose images lie 12.5 Å apart, and corrected them likewise. That changed their energies by +0.07 eV at +1, −0.03 eV at 0 and −0.03 eV at −1. HSE06 wasn't run in that cell, and its energies at those charges are given the same changes.", "As the Fermi level rises through the gap, the defect's charge seems to go from +1 to −1. (+1/−1) isn't settled, and came out 0.90 eV above the valence-band top and 4.36 eV below the conduction-band bottom. It takes more than one electron at once (negative U), and there the charge 0 lies 0.36 eV higher.", "Counting from the valence-band top, the study from r²SCAN's energies, in HSE06's gap of 5.21 eV on r²SCAN's structure, has (+1/−1) at 0.80 eV. Not all of that study's levels are settled.", "At a charge of −1, it has 7 O at 2.20 to 2.37 Å, where Zr had 7 O at 2.05 to 2.27 Å. At a charge of +1, it has 7 O at 2.21 to 2.35 Å, where Zr had 7 O at 2.05 to 2.27 Å, and one O atom has moved 1.4 Å off its site.", "The defect's own relaxation in HSE06 gained 0.04 eV at +1, 0.02 eV at 0 and 0.00 eV at −1.", "The following capture's numbers are only for information, and aren't settled, since one of its two states isn't counted as stable. At a charge of 0 the defect can capture an electron from the conduction-band bottom, which frees 4.72 eV. The atoms then move, by 2.6 amu^½ Å in mass-weighted distance, and give 1.50 eV to phonons, so the emission peaks at 3.22 eV. Of that relaxation, 0.27 eV is the correction for the cell's size, mostly for the ions' polarisation beyond it. The motion and its forces are only those within the cell. By the forces that set off that motion, the phonons' mean energy is 66 meV, and so the Huang–Rhys factor is 23. That makes the band 0.74 eV wide at half its height in the cold, and 0.80 eV at 300 K. The two states' parabolas cross 1.7 eV up, which is the classical barrier to capture without light. Any error in HSE06's gap passes into these energies. This capture is at the level (0/−1), 0.54 eV above the valence-band top and 4.72 eV below the conduction-band bottom. That isn't among the levels above, since the state at a charge of 0 misses being stable by 0.36 eV where it comes nearest. In that state, with one unpaired electron and 86% of the atoms' spin on two O, it has 7 O at 2.20 to 2.37 Å, where Zr had 7 O at 2.05 to 2.27 Å.", "HSE06 often makes so wide a gap too narrow, by a few tenths of an eV or, in the widest, by over 2 eV, so levels may lie further from one edge or both than is given, and one just inside the true gap may be missed."]}, "run_times": {"this_property": ["Our DFT code, r²SCAN single point (12 atoms, 72 k-points): 8 s on 4 vCPUs (AMD EPYC).", "Our DFT code, HSE06 single point with band energies (12 atoms, 40 k-points, bands at 5 k-points): 29 s on 16 vCPUs (AMD EPYC).", "Our DFT code, r²SCAN single point with band energies (12 atoms, 126 k-points, bands at 4 k-points): 7 s on 4 vCPUs (AMD EPYC).", "Our DFT code, r²SCAN DFPT Γ-point phonons, permittivity and Born charges with their ground state (12 atoms, 72 k-points, further k-points of its own for the field's response): 28 s on 16 vCPUs (Intel Xeon).", "pydefect, finite-size charge corrections, 41 runs: 1 to 4 s each on 4 vCPUs, summing to 93 s.", "Its runs, timed or not, include those on the perfect crystal, and the semilocal search for the defect's structures."]}}